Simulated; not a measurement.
{"formula": "LaH2", "space_group": "Fm-3m", "property": "an error bar on a formation energy", "method": {"name": "BEEF-vdW's ensemble, starting from the crystal as relaxed in r²SCAN", "program": "VASP 6.6.1", "settings": {"compare": "elements"}, "run_in": "BEEF-vdW", "as_run": ["Energies in BEEF-vdW, by VASP. Each spread is one standard deviation over its ensemble of functionals, with the structures and densities held.", "The crystal was relaxed again in BEEF-vdW, and its volume grew by 0.9%."], "by_quantity": ["formation energy: BEEF-vdW, with its ensemble's spread"], "in_general": "The crystal, its elements and competing phases are relaxed in BEEF-vdW, a trained functional with an ensemble of variants (Wellendorff et al., 2012). Of our 124 nonmagnetic compounds, 65% had a measured enthalpy within one spread. BEEF-vdW's formation enthalpies were 0.18 eV per atom too shallow for insulators, 0.12 for carbides, nitrides and borides, and about right for intermetallics. The spread misses errors that all variants share, as in NiO. VASP gives the energies, their parts, forces and stresses, and ASE makes the ensemble's members from the parts. Our own scripts step the structures to their minima, take differences between phases, and work out the members' spread and shares."}, "notes": ["Energies in BEEF-vdW, by VASP. Each spread is one standard deviation over its ensemble of functionals, with the structures and densities held.", "It wasn't set against any competing phase."], "values": {"formation_energy_in_BEEF-vdW_in_eV_per_atom": -0.593, "spread_of_the_formation_energy_over_BEEF-vdW's_ensemble_in_eV_per_atom": 0.111}, "structure": {"cell": {"a": 5.666}, "sites": [["La", "4a", 0, 0, 0], ["H", "8c", 0.25, 0.25, 0.25]], "relaxed_in": "r²SCAN", "starting_structure": "a measured one from the Crystallography Open Database"}, "notes_on_the_results": {"notes": ["The crystal was relaxed again in BEEF-vdW, and its volume grew by 0.9%.", "Formation energy: −0.593 eV per atom, with a spread of 0.111, from double hcp La (space group P6_3/mmc) and H₂ molecules."], "on_the_method": {"uncertainty_of_the_calculation": {"formation energy": "0.11 eV per atom"}}}, "run_times": {"this_calculation": ["VASP, BEEF-vdW single point (3 atoms, 5×5×5 k-mesh, light settings): 12 s on 16 vCPUs (AMD EPYC).", "The learned potential PET-OMat, finite-difference Hessian to precondition DFT's relaxation, 2 runs (3 atoms): 10 to 11 s each on 4 vCPUs (AMD EPYC).", "VASP, BEEF-vdW relaxation, 2 runs (3 atoms, 3 steps): 37 s (432 k-points) and 53 s (13×13×13 k-mesh) on 16 vCPUs.", "VASP, BEEF-vdW single point with its error ensemble, 3 runs: from 23 s (3 atoms, 13×13×13 k-mesh) to 2.4 min (2 atoms, 1 k-point) on 16 vCPUs (AMD EPYC), summing to 4.8 min.", "Together these used 1.8 vCPU-hours."]}}